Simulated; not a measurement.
{"formula": "Sc6Sb5Te", "space_group": "C2/m", "property": "plasma frequency and Fermi velocity", "method": {"name": "r²SCAN+rVV10", "program": "The DFT code and BoltzTraP2 26.3.1", "known_error": "In our tests on 28 metals, its plasma frequencies missed the measured ones by 13% in the median and were mostly too high, most of all in the magnets Fe and FeSn, at 1.7 and 2.6 times the measured."}, "notes": ["BoltzTraP2 interpolated the bands from 205 irreducible k-points. The sums over the Fermi surface are at 300 K, without spin–orbit coupling. The plasma frequency is Drude's, unscreened. All electrons are taken to have one mean free path λ, which isn't calculated. Correlations that make electrons heavier are left out."], "structure": {"cell": {"a": 7.171, "b": 12.435, "c": 7.171, "beta": 109.44}, "sites": [["Sc", "4i", 0.2449, 0, 0.7521], ["Sc", "8j", 0.2457, 0.1696, 0.2463], ["Sb", "2a", 0, 0, 0], ["Sb", "4g", 0, 0.3355, 0], ["Sb", "4h", 0, 0.1671, 0.5], ["Te", "2d", 0, 0.5, 0.5]], "relaxed_in": "r²SCAN+rVV10", "starting_structure": "a calculated one from the Alexandria database"}, "values": {"plasma_frequency_eV": 3.07, "rms_fermi_velocity_1e5_m_per_s": 6.24, "resistivity_times_mean_free_path_1e-16_ohm_m2": 33.3, "lowest_plasma_frequency_eV": 3.02, "highest_plasma_frequency_eV": 3.14, "resistivity_times_mean_free_path_along_best_axis_1e-16_ohm_m2": 31.1, "resistivity_times_mean_free_path_along_worst_axis_1e-16_ohm_m2": 34.6}, "ground_state": {"method": "r²SCAN+rVV10", "program": "dft", "energy_above_hull_meV_per_atom": 0, "magnetic_order": "none"}, "notes_on_the_results": {"notes": ["The plasma frequency is 3.14 eV at 4° from a, 3.04 along b and 3.02 at 4° from the normal to the ab plane, with a root mean square of 3.07.", "The resistivity times λ is 31.1 × 10⁻¹⁶ Ω m² at 3° from the normal to the bc plane, 34.3 at 3° from c and 34.6 along b, with a harmonic mean of 33.3."]}, "run_times": {"this_property": ["r²SCAN+rVV10 single point with band energies, 3 runs (12 atoms, 180 k-points): from 13 s (bands at 88 k-points) to 23 s (bands at 320 k-points) on 16 vCPUs (AMD EPYC), summing to 56 s.", "BoltzTraP2, band interpolation and Boltzmann transport, 2 runs (12 atoms, 6 bands): 4 s (205 irreducible k-points) and 5 s (88 irreducible k-points) on 4 vCPUs (AMD EPYC).", "Together these used 16 vCPU-minutes."]}}